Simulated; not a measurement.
{"formula": "Mg3ZnGa12", "space_group": "P4/mmm", "property": "relaxed structure and formation energy", "method": {"name": "r²SCAN", "program": "dft", "known_error": "On alloys and other crystals with few anions or none in our tests, it missed measured formation enthalpies by 0.05 eV per atom and volumes by 1.5% on average. Its competing phases and elements may have used any of our builds. Put on one zero, their energies agreed within 0.13 meV per atom in nine of ten, but about one magnetic run in fifty ended in another state."}, "notes": ["A learned potential took the relaxation's first steps, and DFT finished it. No distortion of lower symmetry was looked for, except any that an order of spins or orbitals brings, so the crystal may be unstable against one.", "The hull is built from a list of measured and predicted phases of these elements, in the same method. Most of those were relaxed by a learned potential and then loosely by DFT, which in a few left the potential's cell as it was.", "The states at the Fermi level are averaged over about 0.1 eV.", "A label such as Mg1 counts that element's sites, in the structure's order.", "The formation energy is relative to hcp Mg, hcp Zn and α-Ga.", "Our list of phases has no other structure of this formula, so none was compared."], "structure": {"cell": {"a": 4.134, "c": 16.483}, "sites": [["Mg", "1a", 0, 0, 0], ["Mg", "2g", 0, 0, 0.2523], ["Zn", "1b", 0, 0, 0.5], ["Ga", "1c", 0.5, 0.5, 0], ["Ga", "1d", 0.5, 0.5, 0.5], ["Ga", "2h", 0.5, 0.5, 0.2504], ["Ga", "4i", 0, 0.5, 0.1262], ["Ga", "4i", 0, 0.5, 0.3799]], "relaxed_in": "r²SCAN", "before_relaxation": {"source": "a calculated one from the Alexandria database", "space_group": "P4/mmm", "cell": {"a": 4.268, "c": 16.161}, "sites": [["Mg", "1a", 0, 0, 0], ["Mg", "2g", 0, 0, 0.2517], ["Zn", "1b", 0, 0, 0.5], ["Ga", "1c", 0.5, 0.5, 0], ["Ga", "1d", 0.5, 0.5, 0.5], ["Ga", "2h", 0.5, 0.5, 0.2506], ["Ga", "4i", 0, 0.5, 0.1263], ["Ga", "4i", 0, 0.5, 0.379]]}}, "values": {"formation_energy_eV_per_atom": 0.002, "energy_above_hull_meV_per_atom": 93, "cohesive_energy_eV_per_atom": 2.54, "band_gap_eV": 0.0, "states_at_fermi_level_per_eV_per_atom": 0.31, "unenhanced_sommerfeld_coefficient_mJ_per_K2_per_mol_of_atoms": 0.72, "density_g_per_cm3": 5.75, "volume_Å3_per_atom": 17.6, "magnetic_order": "none", "dimensions_of_bonding": 3, "is_polar": false, "nearest_neighbours_Å": {"Ga–Ga": 2.86, "Zn–Ga": 2.86, "Mg–Ga": 2.92}, "neighbours": {"Mg1 and Mg2": "12 Ga at 2.92 to 2.95 Å [cuboctahedron]", "Zn": "12 Ga (8 at 2.86 and 4 at 2.92 Å) [cuboctahedron]", "Ga1, Ga3 and Ga4": "4 Mg at 2.92 to 2.93 Å and 8 Ga at 2.91 to 2.97 Å [cuboctahedron]", "Ga2": "8 Ga at 2.86 Å and 4 Zn at 2.92 Å [cuboctahedron]", "Ga5": "2 Zn at 2.86 Å, 8 Ga (2 at 2.86, 4 at 2.92 and 2 at 2.97 Å) and 2 Mg at 2.95 Å [cuboctahedron]"}, "lowest_mixture_of_other_formulas": [{"formula": "Mg2Ga5", "space_group": "I4/mmm", "share_of_atoms": 0.617, "formation_energy_eV_per_atom": -0.137, "structure_is_from": "the Materials Project"}, {"formula": "Ga", "share_of_atoms": 0.31}, {"formula": "Mg2Zn11", "space_group": "Pm-3", "share_of_atoms": 0.074, "formation_energy_eV_per_atom": -0.084, "structure_is_from": "the Materials Project"}], "energy_above_that_mixture_meV_per_atom": 93}, "notes_on_the_results": {"notes": ["The relaxed crystal is itself among the listed phases, one from Alexandria.", "No moments survive from a start with parallel spins."]}, "run_times": {"relaxation_and_ground_state": ["The learned potential PET-MAD, first guess at the structure, which DFT may not use (16 atoms): 13 s on 4 vCPUs (AMD EPYC).", "r²SCAN single point, 3 runs (16 atoms): from 12 s (144 k-points, light settings) to 22 s (144 k-points, spin-polarised, light settings) on 4 vCPUs (AMD EPYC), summing to 49 s.", "r²SCAN single point (16 atoms, 768 k-points): 14 s on 16 vCPUs (AMD EPYC).", "r²SCAN relaxation, 2 runs (16 atoms): 19 s (243 k-points, 9 steps) and 24 s (768 k-points, 6 steps) on 16 vCPUs (AMD EPYC).", "r²SCAN single point with band energies (16 atoms, 196 k-points, bands at 102 k-points): 13 s on 16 vCPUs (AMD EPYC).", "Together these used 23 vCPU-minutes."]}}